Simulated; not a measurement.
{"formula": "CsTmS2", "space_group": "R-3m", "property": "point defect", "of": {"defect": "Cs vacancy"}, "method": {"name": "HSE06 supercell at one k-point, with the atoms held where r²SCAN+rVV10 left them after a search in PBEsol, and corrected for its size", "program": "VASP 6.6.1, with our DFT code for the band gap and the permittivities, and pydefect 0.10.1 for the correction", "known_error": "This sort of defect wasn't checked systematically, but donors' levels deeper than 0.1 eV were 0.3 eV from measured ones on average, and anion vacancies' 0.5 eV; it binds localised holes less deeply than our study in r²SCAN, by up to 2 eV in the widest gaps."}, "notes": ["Charges from +1 to −1 were calculated, in a supercell of 48 atoms whose images lie 11.5 Å apart. There, at one mean-value k-point, away from Γ, VASP relaxed five defect structures with PBEsol, and then, with r²SCAN+rVV10, the best at each charge that the defect held. A relaxation stops, often at its first step in the second functional, once it is predicted to gain under 4 meV more in the first or 8 meV in the second, and that gain is counted. One that runs out of steps may have up to 50 meV left. The size correction (after Kumagai and Oba) uses a static permittivity of 8.8 to 12.7 by axis.", "The remaining notes are on the crystal's structure and ground state.", "Tm is calculated as trivalent, with its 4f electrons held in the core, so their moment and levels are left out. Its PAW file is pslibrary's, regenerated with an added f projector that was set by agreement with VASP.", "Tm's empty 4f level may really lie below the conduction band, and narrow the gap.", "The gap in r²SCAN+rVV10 is usually too narrow, unless a real 4f level lies inside it."], "caution": "Some of these results are doubtful; see the notes after them.", "values": {"host_band_gap_eV": 3.0, "stable_charges": [0, -1], "further_charges_may_be_stable": true, "transition_levels": [{"charges": "0/-1", "above_valence_band_eV": null, "below_conduction_band_eV": null}]}, "structure": {"cell": {"a": 3.995, "c": 23.999}, "sites": [["Cs", "3a", 0, 0, 0], ["Tm", "3b", 0, 0, 0.5], ["S", "6c", 0, 0, 0.2269]], "relaxed_in": "r²SCAN+rVV10", "starting_structure": "a calculated one from the Materials Project"}, "ground_state": {"method": "r²SCAN+rVV10", "program": "our DFT code", "energy_above_hull_meV_per_atom": 0, "magnetic_order_without_4f_moments": "none"}, "notes_on_the_results": {"notes": ["VASP then ran HSE06 on two of the defect's structures and on the perfect cell, with the atoms held. Those are the states that were stable in r²SCAN or might become so, and the hybrid hasn't tested any other charge. The valence-band top is the perfect cell's highest level, moved by r²SCAN's step from its k-point to the true top, and the gap of 3.0 eV is HSE06's by our DFT code. The 4f electrons of Tm are held in the core, so any band edge, level or trapping that they would bring is left out.", "As the Fermi level rises through the gap, the defect's charge goes from 0 to −1. (0/−1) isn't settled: at a charge of 0, the study in r²SCAN, with self-interaction taken out, traps its hole, and the hybrid binds it less than that study does, and by under 0.6 eV if at all, on a structure from that study. It isn't known whether the defect can turn positive.", "Counting from the valence-band top, the study from r²SCAN+rVV10's energies, in the same gap, has (0/−1) at 0.36 eV. That study's energy at a charge of 0 isn't plain r²SCAN's, whose self-interaction tends to spread a carrier. The trapped hole's energy is taken from its orbital, as calculated in the same structure without that carrier.", "At a charge of −1, its 6 nearest S (at first 3.44 Å away) move by under 0.05 Å on average, and its 6 nearest Cs (at first 4.00 Å away) move about 0.15 Å inwards.", "With self-interaction taken out, the study in r²SCAN traps a hole 0.36 eV from the valence-band top, at a charge of 0. Methods can differ by half an eV or more on such a carrier, even on one structure.", "These further numbers aren't settled. A state at a charge of 0 isn't counted, since a carrier is bound less than in r²SCAN with its self-interaction taken out. If it is counted, then by HSE06's own states, at 0 and −1, (0/−1) lies 0.05 eV above the valence-band top.", "No starting structure put a second hole into the first one's distortion, so a state with two may lie lower than any here, which would deepen its level or add one.", "HSE06 often makes so wide a gap too narrow, by a few tenths of an eV or, in the widest, by over 2 eV, so levels may lie further from one edge or both than is given, and one just inside the true gap may be missed.", "Another form of this crystal is 2 meV per atom lower, so this one may be unstable to a distortion that this supercell can't hold."]}, "run_times": {"this_property": ["Our DFT code, r²SCAN single point, 2 runs (4 atoms): 5 s (100 k-points) and 6 s (392 k-points) on 4 vCPUs (AMD EPYC).", "Our DFT code, r²SCAN single point with band energies, 3 runs (4 atoms): from 6 s (100 k-points, bands at 13 k-points) to 7 s (100 k-points, bands at 60 k-points) on 4 vCPUs (AMD EPYC), summing to 19 s.", "Our DFT code, HSE06 single point with band energies (4 atoms, 100 k-points, bands at 1 k-point): 16 s on 16 vCPUs (AMD EPYC).", "Our DFT code, r²SCAN DFPT Γ-point phonons, permittivity and Born charges with their ground state (4 atoms, 100 k-points, 240-point k-mesh for the field's response in a reduced basis, 1,600-point k-mesh for the sum of the electric susceptibility): 3.3 min on 4 vCPUs (AMD EPYC).", "pydefect, finite-size charge corrections, 9 runs: 2 to 3 s each on 4 vCPUs, summing to 19 s.", "Its runs, timed or not, include those on the perfect crystal, and the semilocal search for the defect's structures."]}}